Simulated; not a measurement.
{"formula": "Sr2Pd5Ag12", "space_group": "R-3m", "property": "relaxed structure and formation energy", "method": {"name": "r²SCAN", "program": "dft", "known_error": "On alloys and other crystals with few anions or none in our tests, it missed measured formation enthalpies by 0.05 eV per atom and volumes by 1.5% on average. Its competing phases and elements may have used any of our builds. Put on one zero, their energies agreed within 0.13 meV per atom in nine of ten, but about one magnetic run in fifty ended in another state."}, "notes": ["A learned potential took the relaxation's first steps, and DFT finished it. No distortion of lower symmetry was looked for, except any that an order of spins or orbitals brings, so the crystal may be unstable against one.", "The hull is built from a list of measured and predicted phases of these elements, in the same method. Most of those were relaxed by a learned potential and then loosely by DFT, which in a few left the potential's cell as it was.", "In our tests the cohesive energies of 22 transition metals missed by 0.4 eV per atom on average, and a compound carries its elements' errors in proportion.", "The states at the Fermi level are averaged over about 0.1 eV.", "A label such as Pd1 counts that element's sites, in the structure's order.", "The formation energy is relative to fcc Sr (ferromagnetic in r²SCAN, unlike the real metal; the moments lower that metal by about 8 meV per Sr atom), fcc Pd (ferromagnetic in r²SCAN, unlike the real metal; the moments lower that metal by about 10 meV per Pd atom) and fcc Ag.", "Our list of phases has no other structure of this formula, so none was compared."], "values": {"formation_energy_eV_per_atom": -0.198, "energy_above_hull_meV_per_atom": 34, "cohesive_energy_eV_per_atom": 3.28, "band_gap_eV": 0.0, "states_at_fermi_level_per_eV_per_atom": 0.33, "unenhanced_sommerfeld_coefficient_mJ_per_K2_per_mol_of_atoms": 0.78, "density_g_per_cm3": 9.16, "volume_Å3_per_atom": 19.11, "magnetic_order": "none", "dimensions_of_bonding": 3, "is_polar": false, "nearest_neighbours_Å": {"Pd–Ag": 2.73, "Pd–Pd": 2.76, "Sr–Pd": 3.15}, "neighbours": {"Sr": "4 Pd (1 at 3.15 and 3 at 3.52 Å) and 15 Ag at 3.38 to 3.81 Å", "Pd1": "4 Pd (1 at 2.76 and 3 at 2.90 Å), 9 Ag (3 at 2.96 and 6 at 3.10 Å) and 1 Sr at 3.15 Å", "Pd2": "8 Ag (4 at 2.73 and 4 at 2.74 Å), 2 Pd at 2.90 Å and 2 Sr at 3.52 Å [icosahedron]", "Ag1": "4 Pd (2 at 2.73 and 2 at 3.10 Å), 6 Ag (2 at 2.78 and 4 at 2.90 Å) and 2 Sr at 3.38 Å [distorted icosahedron]", "Ag2": "3 Pd (2 at 2.74 and 1 at 2.96 Å), 6 Ag (2 at 2.79 and 4 at 2.90 Å) and 3 Sr (1 at 3.39, 1 at 3.55 and 1 at 3.81 Å)"}, "lowest_mixture_of_other_formulas": [{"formula": "SrPd2Ag3", "space_group": "Amm2", "share_of_atoms": 0.632, "formation_energy_eV_per_atom": -0.342, "structure_is_from": "our own calculations"}, {"formula": "PdAg7", "space_group": "Fm-3m", "share_of_atoms": 0.21, "formation_energy_eV_per_atom": -0.039, "structure_is_from": "Alexandria"}, {"formula": "PdAg5", "space_group": "Cmmm", "share_of_atoms": 0.158, "formation_energy_eV_per_atom": -0.052, "structure_is_from": "Alexandria"}], "energy_above_that_mixture_meV_per_atom": 34}, "structure": {"cell": {"a": 9.503, "c": 13.925}, "sites": [["Sr", "6c", 0, 0, 0.3253], ["Pd", "6c", 0, 0, 0.0991], ["Pd", "9d", 0.5, 0, 0.5], ["Ag", "18f", 0.2924, 0, 0], ["Ag", "18h", 0.1659, 0.8341, 0.181]], "relaxed_in": "r²SCAN", "before_relaxation": {"source": "a calculated one from the Alexandria database", "space_group": "R-3m", "cell": {"a": 9.616, "c": 14.068}, "sites": [["Sr", "6c", 0, 0, 0.3249], ["Pd", "6c", 0, 0, 0.0991], ["Pd", "9d", 0.5, 0, 0.5], ["Ag", "18f", 0.293, 0, 0], ["Ag", "18h", 0.1658, 0.8342, 0.1812]]}}, "notes_on_the_results": {"notes": ["No lower state came from starting with parallel or opposed spins."]}, "run_times": {"relaxation_and_ground_state": ["The learned potential PET-MAD, first guess at the structure, which DFT may not use (19 atoms): 17 s on 4 vCPUs (AMD EPYC).", "r²SCAN single point, 3 runs (19 atoms): from 13 s (108 k-points, light settings) to 33 s (32 k-points, spin-polarised) on 4 vCPUs (Intel Xeon), summing to 76 s.", "r²SCAN single point, 9 runs: from 12 s (19 atoms, 108 k-points, spin-polarised, light settings) to 56 s (38 atoms, 4×4×4 k-mesh, spin-polarised, light settings) on 16 vCPUs (Intel Xeon), summing to 4.0 min.", "r²SCAN relaxation, 2 runs (19 atoms, 4 steps): 13 s (112 k-points) and 42 s (7×7×7 k-mesh) on 16 vCPUs (Intel Xeon).", "r²SCAN single point with band energies (19 atoms, 112 k-points, bands at 101 k-points): 39 s on 16 vCPUs (Intel Xeon).", "Together these used 96 vCPU-minutes."]}}